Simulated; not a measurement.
{"formula": "BiPtTeO6", "space_group": "P-31c", "property": "Bader charges", "method": {"name": "r²SCAN, with Bader's analysis of the density", "program": "our DFT code", "known_error": "In our tests on over 100 crystals, our DFT code's and VASP's mean charges of an element differed by 0.01 e in the median, and by about 0.3 e at most, in perchlorates, where our DFT code's match a calculation with all the electrons."}, "notes": ["A Bader charge is not an oxidation state: in a salt it's usually smaller, and in an alloy it also counts how the atoms share the space.", "Our own script averages the atoms' charges, and gives any maximum of the density on a bond between two like atoms of a non-metal or metalloid to those atoms.", "Electrons between the atoms, as in an electride, count as an atom's unless the density has a maximum there.", "The values leave out spin–orbit coupling."], "structure": {"cell": {"a": 5.342, "c": 10.027}, "sites": [["Bi", "2b", 0, 0, 0], ["Pt", "2c", "1/3", "2/3", 0.25], ["Te", "2d", "2/3", "1/3", 0.25], ["O", "12i", -0.0051, 0.359, 0.1414]], "relaxed_in": "r²SCAN", "starting_structure": "a calculated one from the Alexandria database"}, "values": {"mean_charges_e": {"Bi": 2.01, "Pt": 1.52, "Te": 3.01, "O": -1.09}, "mean_basin_volumes_Å3": {"Bi": 18.9, "Pt": 13.3, "Te": 10.3, "O": 13.6}}, "ground_state": {"method": "r²SCAN", "program": "our DFT code", "energy_above_hull_meV_per_atom": 106, "magnetic_order": "none"}, "notes_on_the_results": {"notes": ["The remaining notes are on the crystal's structure and ground state.", "Spin–orbit coupling takes the ground state's density of states at the Fermi level from 0.20 to 0.28 per eV per atom."]}, "run_times": {"this_property": ["Our DFT code, r²SCAN single point with Bader charges (18 atoms, 405 k-points): 10 s on 16 vCPUs (AMD EPYC)."]}}